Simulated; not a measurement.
{"formula": "La2Ni9Al", "space_group": "Cmmm", "property": "electric field gradients and quadrupole couplings", "method": {"name": "r²SCAN", "program": "our DFT code", "known_error": "In our tests on 74 crystals, none a known magnet or with a U, 83 quadrupole couplings lay typically 10% from the measured ones, but small ones can be far off, and in four salts with nearly degenerate d orbitals Fe's Mössbauer splittings were mostly 1.6 to 3 times too large."}, "notes": ["The gradients are for atoms at rest. Vzz is the tensor's principal value of largest size. A coupling is the size of eQVzz/h, for the isotope's tabulated quadrupole moment Q (Stone, IAEA, INDC(NDS)-0833, 2021). A site's number counts its element's sites in the structure's order.", "The gradient at Ni1, Ni2, Ni3 and Ni4 is less sure than the known error says. In our repeats of gradients over 0.3 × 10²¹ V/m² that passed our other checks, our DFT code's and VASP's sizes differed by over a quarter at 17 of 48 sites of Ni and 12 of 44 of Ir, against 4% of all others.", "The gradients are those of the magnetic state, whose order, uneven filling of the orbitals or slight distortion can give a site a gradient or an asymmetry that the structure's symmetry forbids. Where it makes a site's atoms differ, the largest is given. An NQR line leaves out the hyperfine field of that order, which would split it."], "caution": "Some of these results are doubtful; see the notes after them.", "structure": {"cell": {"a": 5.027, "b": 8.545, "c": 7.983}, "sites": [["La", "4k", 0, 0, 0.2355], ["Ni", "2b", 0.5, 0, 0], ["Ni", "4e", 0.25, 0.25, 0], ["Ni", "4f", 0.25, 0.25, 0.5], ["Ni", "8n", 0, 0.331, 0.2495], ["Al", "2c", 0.5, 0, 0.5]], "relaxed_in": "r²SCAN", "starting_structure": "a calculated one from the Materials Project"}, "values": {"sites": {"La": {"Vzz_1e21_V_per_m2": 7.5, "asymmetry": 0.16, "isotope": "139La", "quadrupole_coupling_size_MHz": 37.4, "highest_NQR_line_MHz": 7.99}, "Ni1": {"Vzz_1e21_V_per_m2": -2.44, "asymmetry": 0.16, "isotope": "61Ni", "quadrupole_coupling_size_MHz": 9.56, "highest_NQR_line_MHz": 4.8}, "Ni2": {"Vzz_1e21_V_per_m2": -2.94, "asymmetry": 0.76, "isotope": "61Ni", "quadrupole_coupling_size_MHz": 11.5, "highest_NQR_line_MHz": 6.3}, "Ni3": {"Vzz_1e21_V_per_m2": 2.11, "asymmetry": 0.4, "isotope": "61Ni", "quadrupole_coupling_size_MHz": 8.27, "highest_NQR_line_MHz": 4.24}, "Ni4": {"Vzz_1e21_V_per_m2": -1.84, "asymmetry": 0.03, "isotope": "61Ni", "quadrupole_coupling_size_MHz": 7.2, "highest_NQR_line_MHz": 3.6}, "Al": {"Vzz_1e21_V_per_m2": 2.86, "asymmetry": 0.69, "Vzz_axis": "along a", "isotope": "27Al", "quadrupole_coupling_size_MHz": 10.1, "highest_NQR_line_MHz": 2.82}}}, "ground_state": {"method": "r²SCAN", "program": "our DFT code", "energy_above_hull_meV_per_atom": 4, "magnetic_order": "ferromagnetic"}, "notes_on_the_results": {"notes": ["By Löwdin's projections, Al's p orbital along the axis of Vzz holds 0.75 electrons, and the two across it 0.91 each on average. These counts move charge from anions to cations, so they compare only between sites with like neighbours, and to about 0.03 electron. In our tests an imbalance of under 0.2 electron followed the gradient poorly.", "At La, Ni1, Ni2, Ni3 and Ni4, a coarser mesh of k-points may change the gradient by up to a quarter, or by 0.04 × 10²¹ V/m² where it is small.", "The remaining notes are on the crystal's structure and ground state.", "DFT often gives a metal weak moments that the real one lacks, so this one's may not be real."]}, "run_times": {"this_property": ["Our DFT code, r²SCAN single point with electric field gradients, 2 runs (12 atoms, spin-polarised): 44 s (480 k-points) and 88 s (1,080 k-points) on 16 vCPUs (AMD EPYC).", "Our DFT code, r²SCAN single point (12 atoms, 480 k-points, spin-polarised): 47 s on 16 vCPUs (AMD EPYC).", "Together these used 48 vCPU-minutes."]}}